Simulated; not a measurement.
{"formula": "Y3AgIn", "space_group": "Cmcm", "property": "electric field gradients and quadrupole couplings", "method": {"name": "r²SCAN", "program": "dft", "known_error": "In our tests on 74 crystals, none a known magnet or with a U, 83 quadrupole couplings lay typically 10% from the measured ones, but small ones can be far off, and in four salts with nearly degenerate d orbitals Fe's Mössbauer splittings were mostly 1.6 to 3 times too large."}, "notes": ["The gradients are for atoms at rest. Vzz is the tensor's principal value of largest size. A coupling is the size of eQVzz/h, for the isotope's tabulated quadrupole moment Q (Stone, IAEA, INDC(NDS)-0833, 2021). A site's number counts its element's sites in the structure's order.", "Spin–orbit coupling is left out, which can move the gradients at and beside In. In our tests it moved some heavy elements' by next to nothing, and Bi's in Bi₂Se₃ by over half.", "The gradients are those of the magnetic state, whose order, uneven filling of the orbitals or slight distortion can give a site a gradient or an asymmetry that the structure's symmetry forbids. Where it makes a site's atoms differ, the largest is given. An NQR line leaves out the hyperfine field of that order, which would split it.", "The remaining notes are on the crystal's structure and ground state.", "r²SCAN can give a metal moments that are too large, or that the real one lacks, and can choose the wrong order."], "caution": "Some of these results are doubtful; see the notes after them.", "values": {"sites": {"Y1": {"Vzz_1e21_V_per_m2": 3.26, "asymmetry": 0.13}, "Y2": {"Vzz_1e21_V_per_m2": -0.13, "asymmetry": 0.9}, "Y3": {"Vzz_1e21_V_per_m2": 2.29, "asymmetry": 0.21}, "Ag": {"Vzz_1e21_V_per_m2": -3.18, "asymmetry": 0.09}, "In": {"Vzz_1e21_V_per_m2": 1.62, "asymmetry": 0.15, "Vzz_axis": "along b", "isotope": "115In", "quadrupole_coupling_size_MHz": 30.3, "highest_NQR_line_MHz": 5.04}}}, "structure": {"cell": {"a": 5.309, "b": 19.225, "c": 5.304}, "sites": [["Y", "4c", 0, 0.061, 0.25], ["Y", "4c", 0, 0.2492, 0.25], ["Y", "4c", 0, 0.437, 0.25], ["Ag", "4c", 0, 0.6505, 0.25], ["In", "4c", 0, 0.8461, 0.25]], "relaxed_in": "r²SCAN", "starting_structure": "a calculated one from the Alexandria database"}, "ground_state": {"method": "r²SCAN", "program": "dft", "energy_above_hull_meV_per_atom": 42, "magnetic_order": "antiferromagnetic", "kind_of_order_is_decided_in_this_method": false}, "notes_on_the_results": {"notes": ["By Löwdin's projections, In's p orbital along the axis of Vzz holds 0.95 electrons, and the two across it 0.98 each on average. These counts move charge from anions to cations, so they compare only between sites with like neighbours, and to about 0.03 electron. In our tests an imbalance of under 0.2 electron followed the gradient poorly.", "At Y1, Y2, Y3 and Ag, a coarser mesh of k-points may change the gradient by up to a quarter, or by 0.04 × 10²¹ V/m² where it is small.", "Where the asymmetry is near 1, Vzz's sign and axis say little.", "The remaining notes are on the crystal's structure and ground state.", "The magnetic order is undecided, since the lowest states are too close to rank with confidence."]}, "run_times": {"this_property": ["r²SCAN single point with electric field gradients, 2 runs (20 atoms, spin-polarised): 54 s (168 k-points) and 92 s (336 k-points) on 16 vCPUs (AMD EPYC).", "r²SCAN single point (20 atoms, 168 k-points, spin-polarised): 78 s on 16 vCPUs (AMD EPYC).", "Together these used 60 vCPU-minutes."]}}